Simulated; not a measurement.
{"material": "amorphous B₂O₃ on monolayer WSe₂", "family": "amorphous insulators on monolayer channels", "design": {"channel": "WSe2", "host": "B", "guest": null, "share": 0.3, "nitrogen": 0}, "what": "band alignment of amorphous B₂O₃ and monolayer WSe₂, as the mean of 16 stacks", "method": "A stack is periodic, with one perfect trigonal prismatic sheet of 12 formula units between the two faces of a film of the insulator. The film was melted and quenched alone by the learned potential PET-MAD, with every mass set to 25 u, and four hydrogens on each face, which extra anions balance (two H₂O in an oxide). Restraints kept it within 21 Å, the anions apart, and each hydrogen on an anion near its face. That potential, with D3's dispersion, laid the sheet on the film and set the stack's height. Then r²SCAN+rVV10 relaxed its atoms for up to about eight steps at Γ, and r²SCAN at one other k-point lined up the sheet and the film's middle by the potentials at their atoms. The insulator's edges are medians over 6 cells of the glass alone, which PET-MAD quenched and r²SCAN relaxed. They are from PBE0 with 1/ε∞ of exact exchange, in one snapshot of PET-MAD's zero-point and 300 K vibrations. The sheet is cut from the 2H crystal, as r²SCAN+rVV10 relaxes that. Its edges are the free sheet's in HSE06, each moved as spin–orbit coupling moves r²SCAN's. The code is our DFT code, but for the crystal, the spin–orbit shifts and the glass's ε∞, which are VASP's. The optical permittivity is from r²SCAN in VASP.", "check_against_measurements": {"summary": "This method failed its check, against 20 barriers for holes by photoemission on MoS₂ and WS₂ of one or more layers. A change of insulator was 1.31 eV off (root mean square), where 0.5 was allowed and predicting no change gives 1.28. The values were 1.0 eV off, and the worst, one each of TiO₂ and ZnO, 2.5 eV. Three changes of channel on silica were 0.95 eV off, against 0.57. Six conduction edges by internal photoemission were from 0.4 eV too low to 1.4 eV too high. These figures are from before hydrogen was tethered to the anions in the melt. The channel's gap, which the barrier for electrons subtracts, is unchecked, as are the density, the permittivity and the bonds.", "properties": {}}, "caveats": ["The barriers rest on the dipoles of the film's faces, which the potential and the assumed amount of hydrogen set, and the standard errors leave that out. The potential feels no long-range field, and nothing keeps a film unpolarised. So a stack's barriers are for the film's middle, between faces whose own can differ by 2 eV. An insulator that is grown on a sheet may meet it quite differently, and its screening of the sheet's gap isn't included.", "A stack has a gap if r²SCAN gives it over 0.3 eV at its one k-point. The others are averaged in, and the mean is unsound if they are the majority.", "By our own rule, a cell is partly crystallised if its cations' strongest Bragg peak is over half a perfect crystal's. Glassy ones have 0.15 to 0.4 of it, and some lie between.", "The hybrid's gaps of these glasses can miss those of real films by about 2 eV either way. Silica's is 9.9 eV against a measured 8.9 (Afanas'ev and Stesmans, 2000).", "The quick quench leaves defects in some films, such as molecules of water, or silicon with under four anions."], "percent_of_stacks_with_a_gap": 100.0, "channel_gap_ev": 1.763, "values": {"electron_barrier_ev": 2.712, "hole_barrier_ev": 5.909, "insulator_gap_ev": 10.383, "density_g_cm3": 1.553, "optical_permittivity": 1.93}, "standard_errors_of_sampling": {"electron_barrier_ev": 0.176, "hole_barrier_ev": 0.216, "insulator_gap_ev": 0.211, "density_g_cm3": 0.052, "optical_permittivity": 0.038}, "standard_deviation_between_stacks_ev": 0.625, "with_the_glass_edges_from": {"r2scan": {"electron_barrier_ev": 1.617, "hole_barrier_ev": 3.22}, "hse06": {"electron_barrier_ev": 1.737, "hole_barrier_ev": 4.126}, "dielectric_dependent_pbe0_at_rest": {"electron_barrier_ev": 2.831, "hole_barrier_ev": 6.321}}, "partly_crystallised_but_counted_with_the_rest": {"stacks": "0 of 16", "cells_of_the_glass": "0 of 6"}, "estimate_for_four_sheets": {"how": "No such stack was calculated. Four free sheets' edges are placed by the potentials at their outermost sheet's atoms, in the monolayer's line-up. They are from a 6×6 k-mesh, which can widen the gap by about 0.1 eV.", "electron_barrier_ev": 2.828, "hole_barrier_ev": 5.966, "channel_gap_ev": 1.59}, "definitions": "The barrier for holes is the channel's valence edge less the insulator's, and that for electrons is the insulator's conduction edge less the channel's. By our own rule, the glass's valence edge passes over one filled level for every 20 anions, which in oxides usually puts it 0.2 to 0.7 eV under the highest, and with nitrogen can put it further. Its conduction edge passes over up to as many empty levels that are spread over fewer than ten atoms.", "run_times": ["r²SCAN and HSE06 on the channel in our DFT code, 2 runs (3 to 12 atoms): 24 to 45 s each on 16 vCPUs (AMD EPYC, Intel Xeon).", "melt, quench and vibrations of the glass with PET-MAD, 6 runs (130 atoms): 1,594 to 1,760 s each on 4 vCPUs (Intel Xeon).", "r²SCAN relaxation of the glass in our DFT code, 6 runs (130 atoms): 505 to 1,236 s each on 16 vCPUs (AMD EPYC, Intel Xeon).", "levels of the glass in our DFT code, once with HSE06 and twice with dielectric-dependent PBE0, 6 runs (130 atoms): 222 to 370 s each on 16 vCPUs (AMD EPYC, Intel Xeon).", "melt and quench of the film with PET-MAD, 16 runs (167 atoms): 1,559 to 3,298 s each on 4 vCPUs (AMD EPYC, Intel Xeon).", "relaxation of the sheet on the film with PET-MAD and D3, 16 runs (203 atoms): 525 to 1,056 s each on 4 vCPUs (AMD EPYC).", "r²SCAN+rVV10 relaxation of the stack in our DFT code, 16 runs (203 atoms): 72 to 227 s each on 16 vCPUs (AMD EPYC, Intel Xeon)."]}